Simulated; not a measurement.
{"formula": "Ta2W2O11", "space_group": "R-3m", "property": "one free layer's structure and bands, and the energy to peel it off the crystal", "method": {"name": "r²SCAN+rVV10, with HSE06 for the gap that is marked so", "program": "dft", "known_error": "In our tests its exfoliation energies lay within the wide scatter of measurements for three crystals and 35% under the one measurement for a fourth, the gaps of 11 monolayers were on average a fifth narrower than tunnelling spectra give on a substrate (which itself narrows them), and the ionisation energies of three dichalcogenides were within 0.15 eV of the usual values on a substrate, so that with the narrow gaps their affinities came out 0.4 to 0.6 eV too large, while wide-gap BN's ionisation energy was 1.5 eV too small. Those tests were all without HSE06."}, "notes": ["The layer's other figures leave out spin–orbit coupling.", "The shortest contact between the crystal's layers is O–O.", "The layer was relaxed with about 14 Å of vacuum between its images, keeping its symmetry, and wasn't tested for distortions or unstable vibrations. Its cell is converged to about 0.3% by its stress, with any steps made between relaxations in fixed cells.", "The space group and the ground state are the bulk crystal's, as are the sizes of the errors in the later notes, though their warnings about the method hold for the layer too.", "The remaining notes are on the crystal's structure and ground state.", "In a wide-gap oxide of Ti, V, Nb, Ta, Mo or W, the gap in r²SCAN+rVV10 is typically 0 to 15% below the measured edge of absorption, by our tests.", "With spin–orbit coupling a gap in r²SCAN+rVV10 is usually too narrow, so it needn't be nearer the real one than the gap without."], "caution": "Some of these results are doubtful; see the notes after them.", "structure": {"free_layer": {"layer_group_in_its_standard_setting": "p-3m1", "cell": {"a": 5.677, "b": 5.677, "gamma": 120.0}, "columns": ["element", "x", "y", "height_Å"], "atoms": [["Ta", 0.6667, 0.3333, -0.985], ["Ta", 0.3333, 0.6667, 0.985], ["W", 0.0, 0.0, -2.866], ["W", 0.0, 0.0, 2.866], ["O", 0.0, 0.0, -4.563], ["O", 0.3459, 0.1729, -2.271], ["O", 0.8271, 0.1729, -2.271], ["O", 0.8271, 0.6541, -2.271], ["O", 0.0, 0.5, 0.0], ["O", 0.5, 0.0, 0.0], ["O", 0.5, 0.5, 0.0], ["O", 0.1729, 0.3459, 2.271], ["O", 0.1729, 0.8271, 2.271], ["O", 0.6541, 0.8271, 2.271], ["O", 0.0, 0.0, 4.563]], "relaxed_in": "r²SCAN+rVV10"}, "bulk_crystal": {"cell": {"a": 5.644, "c": 24.98}, "sites": [["Ta", "6c", 0, 0, 0.1271], ["W", "6c", 0, 0, 0.3843], ["O", "6c", 0, 0, 0.3153], ["O", "9d", 0.5, 0, 0.5], ["O", "18h", 0.1611, 0.8389, 0.0754]], "relaxed_in": "r²SCAN+rVV10", "starting_structure": "a calculated one from the Open Quantum Materials Database"}}, "values": {"exfoliation_energy_meV_per_Å2": 37.1, "exfoliation_energy_meV_per_atom": 68, "layer_band_gap_eV": 3.47, "layer_gap_is_direct": null, "layer_least_direct_gap_eV": 3.48, "layer_least_direct_gap_at": "Γ", "layer_band_gap_hse06_eV": 4.47, "layer_band_gap_with_spin_orbit_eV": 3.32, "layer_ionisation_energy_eV": 9.26, "layer_electron_affinity_eV": 5.79, "layer_magnetic_order": "none", "layer_thickness_between_outermost_nuclei_Å": 9.13, "layer_strain_when_freed_percent": 0.6, "layer_spacing_in_the_crystal_Å": 8.33, "shortest_contact_between_layers_Å": 3.17}, "ground_state": {"method": "r²SCAN+rVV10", "program": "dft", "energy_above_hull_meV_per_atom": 58, "magnetic_order": "none"}, "notes_on_the_results": {"notes": ["The layer's gap comes out indirect, with its valence top at M and its conduction bottom at Γ, but by under 0.1 eV, too little for the method to settle.", "In HSE06, by the DFT code, at the same positions and without spin–orbit coupling, the layer's gap is 4.47 eV, direct or nearly so. The crystal's gap in HSE06 is 4.34 eV.", "In the DFT code's r²SCAN+rVV10, the layer's gap is 3.32 eV with spin–orbit coupling and 3.47 eV without."]}, "run_times": {"this_property": ["r²SCAN+rVV10 single point, 4 runs (15 atoms): from 7 s (4×4×4 k-mesh) to 23 s (16 k-points, cell with vacuum) on 4 vCPUs, summing to 53 s.", "r²SCAN+rVV10 single point (15 atoms, 4×4×4 k-mesh): 6 s on 16 vCPUs (AMD EPYC).", "r²SCAN+rVV10 relaxation in a fixed cell, 3 runs (15 atoms, 16 k-points, cell with vacuum, 4 steps): 16 to 33 s each on 16 vCPUs (AMD EPYC), summing to 73 s.", "r²SCAN+rVV10 single point with band energies, 4 runs (15 atoms, 16 k-points, cell with vacuum): from 7 s (bands at 33 k-points) to 11 s (bands at 22 k-points) on 16 vCPUs (AMD EPYC), summing to 34 s.", "r²SCAN+rVV10 single point with band energies, 8 runs (15 atoms, 16 k-points, cell with vacuum): from 11 s to 31 s (both of those: bands at 6 k-points) on 4 vCPUs, summing to 2.4 min.", "HSE06 single point (15 atoms, 16 k-points, cell with vacuum): 83 s on 16 vCPUs (AMD EPYC).", "HSE06 single point with band energies (15 atoms, 25 k-points, bands at 2 k-points): 17 s on 16 vCPUs (AMD EPYC).", "r²SCAN+rVV10+SOC single point with band energies, 2 runs (15 atoms, 16 k-points, cell with vacuum): 29 s (bands at 9 k-points) and 2.0 min (with a search for the band edges) on 16 vCPUs (AMD EPYC).", "Together these used 1.8 vCPU-hours."]}}